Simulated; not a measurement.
{"formula": "EuCdB5O10", "space_group": "P2_1/c", "property": "a calculation that gave no result", "of": {"calculation": "magnetocrystalline anisotropy", "settings": {"functional": "r2SCAN", "self-consistent": true}}, "method": {"name": "magnetocrystalline anisotropy, for the crystal as relaxed in r²SCAN", "program": "dft"}, "notes": ["The remaining notes are on the crystal's structure and ground state.", "r²SCAN puts Eu's filled 4f levels too high, which narrows the gap of a compound of divalent Eu or closes it, and its volume can be 5% too small. It also binds trivalent Eu too weakly, by about 0.6 eV for each Eu atom beyond its usual error, in our test against measurement.", "Beside the open 4f shell of trivalent Ce, Eu or Yb, the gap in r²SCAN usually opens at the 4f levels, and was 4 to 8 times too narrow in our tests on five oxides.", "r²SCAN can choose the wrong magnetic order, or give one to a crystal that really has none."], "caution": "The crystal's structure or ground state is in some doubt; see the notes after the results.", "structure": {"cell": {"a": 8.64, "b": 7.885, "c": 12.693, "beta": 131.22}, "sites": [["Eu", "4e", 0.0409, 0.1786, 0.2378], ["Cd", "4e", 0.4735, 0.5938, 0.8718], ["B", "4e", 0.0783, 0.6752, 0.5956], ["B", "4e", 0.1446, 0.6066, 0.9903], ["B", "4e", 0.2788, 0.0286, 0.0572], ["B", "4e", 0.3329, 0.5738, 0.2491], ["B", "4e", 0.4683, 0.1767, 0.9051], ["O", "4e", 0.0199, 0.7337, 0.9737], ["O", "4e", 0.1002, 0.1114, 0.9249], ["O", "4e", 0.1237, 0.5623, 0.8783], ["O", "4e", 0.1863, 0.7062, 0.2187], ["O", "4e", 0.2215, 0.535, 0.6376], ["O", "4e", 0.2898, 0.5335, 0.1182], ["O", "4e", 0.3059, 0.0813, 0.7977], ["O", "4e", 0.3329, 0.62, 0.5118], ["O", "4e", 0.4114, 0.1683, 0.4192], ["O", "4e", 0.4574, 0.1384, 0.1467]], "relaxed_in": "r²SCAN", "starting_structure": "a measured one from the Crystallography Open Database"}, "ground_state": {"method": "r²SCAN", "program": "dft", "energy_above_hull_meV_per_atom": 0, "magnetic_order": "ferromagnetic", "kind_of_order_is_decided_in_this_method": false}, "notes_on_the_results": {"notes": ["The anisotropy is not settled, since the spins' response to spin–orbit coupling comes out unstable. An unstable response may be the method's fault, or the calculated collinear order may be no minimum.", "The remaining notes are on the crystal's structure and ground state.", "Its Eu has a moment of about 6 μB, which marks it as trivalent, or nearly so. The real trivalent ion has no moment in its ground state, since its orbital moment, which is left out here, cancels its spin. r²SCAN also puts its one empty majority-spin 4f level at or just above the Fermi level, which closes any real gap or makes it far too narrow.", "The magnetic order is undecided, since the lowest states are too close to rank with confidence."]}, "run_times": {"this_calculation": ["r²SCAN single point with force-theorem magnetic anisotropy, stopped by an error, 3 runs (68 atoms, 30 k-points, spin-polarised): 3.5 to 7.8 min each on 16 vCPUs (AMD EPYC), summing to 16 min."]}}